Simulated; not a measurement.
{"formula": "SrCaCl2F2", "space_group": "P4/nmm", "property": "band gap", "method": {"name": "HSE06, without phonons or spin–orbit coupling, but for the values that name the coupling", "program": "dft"}, "structure": {"origin_choice": 2, "cell": {"a": 4.01, "c": 13.769}, "sites": [["Sr", "2c", 0.25, 0.25, 0.1571], ["Ca", "2c", 0.25, 0.25, 0.6453], ["Cl", "2c", 0.25, 0.25, 0.4317], ["Cl", "2c", 0.25, 0.25, 0.9243], ["F", "4f", 0.75, 0.25, 0.2613]], "relaxed_in": "r²SCAN", "starting_structure": "a calculated one, made by putting other elements into a structure from the Materials Project or the Crystallography Open Database and relaxing it with the learned potential PET-OMat"}, "values": {"band_gap_eV": 6.95, "gap_type": "direct", "valence_top_at": "Γ", "conduction_bottom_at": "Γ", "least_direct_gap_eV": 6.95, "band_gap_with_spin_orbit_eV": 6.91}, "ground_state": {"method": "r²SCAN", "program": "dft", "energy_above_hull_meV_per_atom": 11, "band_gap_eV": 6.09, "magnetic_order": "none"}, "notes_on_the_results": {"notes": ["The gap with spin–orbit coupling is HSE06's, less the 0.04 eV that the coupling takes from the gap in r²SCAN on this structure."], "on_the_method": {"known_error": "In our tests on 19 halides to which it gave over 6 eV, HSE06 was 2 eV narrower than the measured gap on average."}}, "run_times": {"this_property": ["HSE06 single point with band energies (12 atoms, 36 k-points, bands at 4 k-points): 14 s on 16 vCPUs (Intel Xeon).", "r²SCAN+SOC single point with band energies (12 atoms, 50 k-points, with a search for the band edges over many further k-points): 8 s on 16 vCPUs (Intel Xeon).", "Together these used 5.9 vCPU-minutes.", "Of these, the runs added for a study of the band edges with spin–orbit coupling (methods run: r²SCAN+SOC) used 2.1 vCPU-minutes.", "A calculation may also rest on runs that weren't added for it."]}}